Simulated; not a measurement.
{"formula": "Y2In3Si", "space_group": "Pmm2", "property": "relaxed structure and formation energy", "method": {"name": "r²SCAN", "program": "dft", "known_error": "On alloys and other crystals with few anions or none in our tests, it missed measured formation enthalpies by 0.05 eV per atom and volumes by 1.5% on average. Its competing phases and elements may have used any of our builds. Put on one zero, their energies agreed within 0.13 meV per atom in nine of ten, but about one magnetic run in fifty ended in another state."}, "notes": ["A learned potential took the relaxation's first steps, and DFT finished it. No distortion of lower symmetry was looked for, except any that an order of spins or orbitals brings, so the crystal may be unstable against one.", "The hull is built from a list of measured and predicted phases of these elements, in the same method. Most of those were relaxed by a learned potential and then loosely by DFT, which in a few left the potential's cell as it was.", "In our tests the cohesive energies of 22 transition metals missed by 0.4 eV per atom on average, and a compound carries its elements' errors in proportion.", "The states at the Fermi level are averaged over about 0.1 eV.", "A label such as Y1 counts that element's sites, in the structure's order.", "The formation energy is relative to hcp Y (ferromagnetic in r²SCAN, unlike the real metal; the moments lower that metal by about 40 meV per Y atom), tetragonal In and diamond Si.", "Our list of phases has no other structure of this formula, so none was compared."], "structure": {"cell": {"a": 3.901, "b": 4.639, "c": 8.018}, "sites": [["Y", "1a", 0, 0, 0], ["Y", "1b", 0, 0.5, 0.4577], ["In", "1c", 0.5, 0, 0.3079], ["In", "1c", 0.5, 0, 0.6503], ["In", "1d", 0.5, 0.5, 0.8315], ["Si", "1d", 0.5, 0.5, 0.1551]], "relaxed_in": "r²SCAN", "before_relaxation": {"source": "a guess, made by putting other elements into a known structure and scaling its cell", "space_group": "Pmm2", "cell": {"a": 4.063, "b": 4.506, "c": 7.813}, "sites": [["Y", "1a", 0, 0, 0], ["Y", "1b", 0, 0.5, 0.4803], ["In", "1c", 0.5, 0, 0.3211], ["In", "1c", 0.5, 0, 0.6584], ["In", "1d", 0.5, 0.5, 0.8298], ["Si", "1d", 0.5, 0.5, 0.1573]]}}, "values": {"formation_energy_eV_per_atom": -0.455, "energy_above_hull_meV_per_atom": 197, "cohesive_energy_eV_per_atom": 3.81, "band_gap_eV": 0.0, "states_at_fermi_level_per_eV_per_atom": 0.39, "unenhanced_sommerfeld_coefficient_mJ_per_K2_per_mol_of_atoms": 0.92, "density_g_per_cm3": 6.3, "volume_Å3_per_atom": 24.18, "magnetic_order": "none", "dimensions_of_bonding": 3, "is_polar": true, "nearest_neighbours_Å": {"In–Si": 2.59, "In–In": 2.74, "Y–Si": 3.11, "Y–In": 3.15}, "neighbours": {"Y1": "8 In (2 at 3.15, 4 at 3.32 and 2 at 3.42 Å) and 4 Si at 3.28 Å", "Y2": "2 Si at 3.11 Å and 10 In (4 at 3.26, 4 at 3.40 and 2 at 3.58 Å)", "In1": "2 Si at 2.62 Å, 1 In at 2.75 Å and 6 Y (2 at 3.15 and 4 at 3.26 Å)", "In2": "3 In (2 at 2.74 and 1 at 2.75 Å) and 6 Y (4 at 3.40 and 2 at 3.42 Å)", "In3": "1 Si at 2.59 Å, 2 In at 2.74 Å and 6 Y (4 at 3.32 and 2 at 3.58 Å)", "Si": "3 In (1 at 2.59 and 2 at 2.62 Å) and 6 Y (2 at 3.11 and 4 at 3.28 Å)"}, "shortest_distances_of_other_pairs_Å": {"Y–Y": 3.9, "Si–Si": 3.9}, "lowest_mixture_of_other_formulas": [{"formula": "YIn3", "space_group": "Pm-3m", "share_of_atoms": 0.667, "formation_energy_eV_per_atom": -0.528, "structure_is_from": "the Materials Project"}, {"formula": "YSi", "space_group": "Cmcm", "share_of_atoms": 0.333, "formation_energy_eV_per_atom": -0.9, "structure_is_from": "the Materials Project"}], "energy_above_that_mixture_meV_per_atom": 197}, "notes_on_the_results": {"notes": ["No lower state came from starting with parallel or opposed spins."]}, "run_times": {"relaxation_and_ground_state": ["The learned potential PET-MAD, first guess at the structure, which DFT may not use (6 atoms): 15 s on 4 vCPUs (AMD EPYC).", "r²SCAN single point, 10 runs: from 7 s (6 atoms, 256 k-points, light settings) to 22 s (12 atoms, 128 k-points, spin-polarised, light settings) on 4 vCPUs (AMD EPYC), summing to 2.4 min.", "r²SCAN single point, 2 runs (12 atoms, spin-polarised, light settings): 9 s (126 k-points) and 11 s (128 k-points) on 16 vCPUs (AMD EPYC).", "r²SCAN relaxation (6 atoms, 252 k-points, 5 steps): 20 s on 4 vCPUs (AMD EPYC).", "r²SCAN single point with band energies (6 atoms, 320 k-points, bands at 282 k-points): 10 s on 16 vCPUs (AMD EPYC).", "Together these used 20 vCPU-minutes."]}}